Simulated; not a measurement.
{"formula": "Sr7Sn(BO3)6", "space_group": "R-3", "property": "Raman spectrum", "method": {"name": "harmonic modes at Γ, from force constants, Born charges and Raman tensors by perturbation theory in r²SCAN, with Placzek's formula for a powder's areas at 532 nm and 300 K, off resonance", "program": "The DFT code, with our own scripts for the modes, their symmetries and their areas", "known_error": "In our tests on 40 insulators, half of 110 measured Raman lines were met within 1.4%, and nine in ten within 7%; the line of largest area was the one that is measured strongest in 8 of 10 crystals (whose spectra we took from memory), and no efficiency was set against a measured one."}, "notes": ["Strongest means of largest area. Widths aren't calculated, and a narrow line may stand taller.", "Only a few kinds of bond are examined in naming a mode's motion, so it may also stretch others.", "The values leave out spin–orbit coupling.", "The remaining notes are on the crystal's structure and ground state.", "The gap in r²SCAN is typically 20 to 30% too narrow, by our tests."], "structure": {"cell": {"a": 12.474, "c": 9.245}, "sites": [["Sr", "3a", 0, 0, 0], ["Sr", "18f", 0.0349, 0.4643, 0.3068], ["Sn", "3b", 0, 0, 0.5], ["B", "18f", 0.0561, 0.1953, 0.2453], ["O", "18f", 0.0047, 0.2609, 0.191], ["O", "18f", 0.0294, 0.1559, 0.3903], ["O", "18f", 0.0363, 0.8644, 0.1684]], "relaxed_in": "r²SCAN", "starting_structure": "a calculated one from the Materials Cloud three-dimensional crystals database, as copied in the data set Massive Atomic Diversity"}, "values": {"lines_allowed_by_symmetry": 30, "strongest_line_cm-1": 351, "strongest_line_percent_of_area": 24, "strongest_line_efficiency_1e-9_per_cm_per_sr": 38, "total_efficiency_1e-9_per_cm_per_sr": 150, "lines": [{"frequency_cm-1": 81, "symmetry": "Ag", "area_percent_of_strongest": 15, "kinetic_energy_and_motion": "Sr 68%, O 30%"}, {"frequency_cm-1": 89, "symmetry": "Eg", "area_percent_of_strongest": 8, "kinetic_energy_and_motion": "Sr 92%"}, {"frequency_cm-1": 94, "symmetry": "Ag", "area_percent_of_strongest": "<1", "kinetic_energy_and_motion": "Sr 84%, O 15%"}, {"frequency_cm-1": 128, "symmetry": "Ag", "area_percent_of_strongest": 14, "kinetic_energy_and_motion": "O 50%, Sr 41%"}, {"frequency_cm-1": 132, "symmetry": "Eg", "area_percent_of_strongest": 4, "kinetic_energy_and_motion": "Sr 92%"}, {"frequency_cm-1": 144, "symmetry": "Ag", "area_percent_of_strongest": 3, "kinetic_energy_and_motion": "Sr 71%, O 26%"}, {"frequency_cm-1": 165, "symmetry": "Eg", "area_percent_of_strongest": 11, "kinetic_energy_and_motion": "Sr 61%, O 35%"}, {"frequency_cm-1": 172, "symmetry": "Eg", "area_percent_of_strongest": 9, "kinetic_energy_and_motion": "O 58%, Sr 32%; shifts BO₃ groups"}, {"frequency_cm-1": 208, "symmetry": "Ag", "area_percent_of_strongest": 4, "kinetic_energy_and_motion": "O 80%, Sr 17%; turns BO₃ groups"}, {"frequency_cm-1": 211, "symmetry": "Eg", "area_percent_of_strongest": 17, "kinetic_energy_and_motion": "O 83%; turns BO₃ groups"}, {"frequency_cm-1": 223, "symmetry": "Ag", "area_percent_of_strongest": 3, "kinetic_energy_and_motion": "O 83%"}, {"frequency_cm-1": 238, "symmetry": "Eg", "area_percent_of_strongest": 13, "kinetic_energy_and_motion": "O 87%; turns BO₃ groups"}, {"frequency_cm-1": 265, "symmetry": "Ag", "area_percent_of_strongest": 4, "kinetic_energy_and_motion": "O 79%; shifts BO₃ groups"}, {"frequency_cm-1": 275, "symmetry": "Eg", "area_percent_of_strongest": 22, "kinetic_energy_and_motion": "O 90%"}, {"frequency_cm-1": 289, "symmetry": "Eg", "area_percent_of_strongest": 7, "kinetic_energy_and_motion": "O 84%; shifts BO₃ groups"}, {"frequency_cm-1": 313, "symmetry": "Eg", "area_percent_of_strongest": 19, "kinetic_energy_and_motion": "O 91%; turns BO₃ groups"}, {"frequency_cm-1": 342, "symmetry": "Ag", "area_percent_of_strongest": 3, "kinetic_energy_and_motion": "O 90%; turns BO₃ groups"}, {"frequency_cm-1": 351, "symmetry": "Ag", "area_percent_of_strongest": 100, "kinetic_energy_and_motion": "O 87%"}, {"frequency_cm-1": 583, "symmetry": "Ag", "area_percent_of_strongest": 21, "kinetic_energy_and_motion": "O 93%; bends BO₃ groups"}, {"frequency_cm-1": 585, "symmetry": "Eg", "area_percent_of_strongest": 2, "kinetic_energy_and_motion": "O 92%; bends BO₃ groups"}, {"frequency_cm-1": 620, "symmetry": "Eg", "area_percent_of_strongest": 4, "kinetic_energy_and_motion": "O 89%; bends BO₃ groups"}, {"frequency_cm-1": 625, "symmetry": "Ag", "area_percent_of_strongest": 58, "kinetic_energy_and_motion": "O 84%, B 16%; bends BO₃ groups"}, {"frequency_cm-1": 754, "symmetry": "Eg", "area_percent_of_strongest": 3, "kinetic_energy_and_motion": "B 78%, O 22%; bends BO₃ groups"}, {"frequency_cm-1": 758, "symmetry": "Ag", "area_percent_of_strongest": 8, "kinetic_energy_and_motion": "B 75%, O 25%; bends BO₃ groups"}, {"frequency_cm-1": 930, "symmetry": "Eg", "area_percent_of_strongest": 1, "kinetic_energy_and_motion": "O 98%; stretches B–O symmetrically"}, {"frequency_cm-1": 950, "symmetry": "Ag", "area_percent_of_strongest": 12, "kinetic_energy_and_motion": "O 100%; stretches B–O symmetrically"}, {"frequency_cm-1": 1166, "symmetry": "Eg", "area_percent_of_strongest": 2, "kinetic_energy_and_motion": "B 72%, O 28%; stretches B–O antisymmetrically"}, {"frequency_cm-1": 1270, "symmetry": "Ag", "area_percent_of_strongest": 39, "kinetic_energy_and_motion": "B 68%, O 31%; stretches B–O antisymmetrically"}, {"frequency_cm-1": 1330, "symmetry": "Ag", "area_percent_of_strongest": "<1", "kinetic_energy_and_motion": "B 74%, O 26%; stretches B–O antisymmetrically"}, {"frequency_cm-1": 1335, "symmetry": "Eg", "area_percent_of_strongest": 3, "kinetic_energy_and_motion": "B 73%, O 27%; stretches B–O antisymmetrically"}], "optical_modes_by_where_symmetry_allows_them": {"Raman": "15Ag + 15Eg", "infrared": "16Au + 16Eu"}, "mean_electronic_permittivity": 2.97}, "ground_state": {"method": "r²SCAN", "program": "dft", "energy_above_hull_meV_per_atom": 0, "magnetic_order": "none"}, "notes_on_the_results": {"notes": ["In the vibration at 351 cm⁻¹, with the largest move of an atom taken as 0.1 Å, the first-order changes of length include −0.01 to +0.02 Å for B–O (1.36 to 1.41 Å long, and changing most at 1.41), +0.08 Å for Sn–O (2.06 Å long) and −0.08 to +0.06 Å for Sr–O (2.49 to 2.94 Å long, and changing most at 2.55).", "For the three strongest lines, the sites with at least 15% of the kinetic energy are: O2 (40%) and O1 (40%) in the Ag line at 351 cm⁻¹; O3 (30%), O2 (28%), O1 (26%) and B (16%) in the Ag line at 625 cm⁻¹; B (68%) and O2 (16%) in the Ag line at 1270 cm⁻¹. An element's sites are numbered in the structure's order.", "A separate calculation of its harmonic spectrum, by frozen waves, found no imaginary mode at its own wavevectors."]}, "run_times": {"this_property": ["r²SCAN DFPT Γ-point phonons, permittivity and Born charges with their ground state (32 atoms, 3×3×3 k-mesh, further k-points of its own for the field's response): 95 s on 16 vCPUs (Intel Xeon).", "r²SCAN DFPT Raman tensors and χ⁽²⁾ with their ground state (32 atoms, 2×2×2 k-mesh, 3×3×3 k-mesh for the density and further k-points of its own for the field's response): 90 s on 16 vCPUs (AMD EPYC).", "Together these used 49 vCPU-minutes."]}}